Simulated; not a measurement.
{"formula": "MnSiO3", "space_group": "I4_1/a", "property": "magnetic ground state among collinear orders", "method": {"name": "r²SCAN+U (U = 1.7 eV on Mn)", "program": "dft", "known_error": "On oxides and halides with a U in our tests, it told rightly whether a magnet has a net moment or is an antiferromagnet in 158 of 184, missed measured ordered moments by 0.3 μB on average, and gave an order to 10 of 11 that really have none. Its competing phases and elements may have used any of our builds. Put on one zero, their energies agreed within 0.13 meV per atom in nine of ten, but about one magnetic run in fifty ended in another state."}, "notes": ["The moments are spins alone, and a site's is that within a sphere whose radius is about 0.4 of its atom's shortest bond.", "A label such as Mn1 counts that element's sites, in the structure's order.", "In our tests on oxides of divalent Mn or Ni, the gap in r²SCAN with a U was mostly too narrow, by up to 1.8 eV."], "caution": "Some of these results are doubtful; see the notes after them.", "structure": {"origin_choice": 2, "cell": {"a": 11.784, "c": 11.636}, "sites": [["Mn", "8c", 0, 0, 0], ["Mn", "8e", 0, 0.25, 0.3736], ["Mn", "16f", 0.126, 0.0082, 0.2411], ["Si", "4a", 0, 0.25, 0.125], ["Si", "4b", 0, 0.25, 0.625], ["Si", "8d", 0, 0, 0.5], ["Si", "16f", 0.1266, 0.0141, 0.7402], ["O", "16f", 0.03, 0.0627, 0.8268], ["O", "16f", 0.0342, 0.1469, 0.5355], ["O", "16f", 0.0474, 0.4589, 0.3634], ["O", "16f", 0.0655, 0.3333, 0.0341], ["O", "16f", 0.1403, 0.4728, 0.5567], ["O", "16f", 0.1703, 0.0401, 0.0462]], "relaxed_in": "r²SCAN+U (U = 1.7 eV on Mn)", "starting_structure": "a calculated one from the Materials Project"}, "values": {"magnetic_order": "ferrimagnetic", "kind_of_order_is_decided_in_this_method": true, "net_moment_μB_per_formula_unit": 0.0, "site_moments_μB": {"Mn1": 4.23, "Mn2": 4.33, "Mn3": -4.27, "O5": -0.03}, "list_of_orders": [{"order": "the ground state's order (spins opposed in all of the Mn1–Mn3 pairs at 3.18 Å, all at 3.20 Å and none of the Mn1–Mn2 pairs at 3.28 Å)", "energy_meV_per_magnetic_atom": -9.8}, {"order": "spins opposed in all of the Mn1–Mn3 pairs at 3.18 Å, half at 3.20 Å and half of the Mn1–Mn2 pairs at 3.28 Å", "energy_meV_per_magnetic_atom": -8.5}, {"order": "spins opposed in all of the Mn1–Mn3 pairs at 3.18 Å, half at 3.20 Å and 1/4 of the Mn1–Mn2 pairs at 3.28 Å", "energy_meV_per_magnetic_atom": -8.5}, {"order": "parallel spins", "energy_meV_per_magnetic_atom": 0}]}, "ground_state": {"method": "r²SCAN+U", "program": "dft", "energy_above_hull_meV_per_atom": 63}, "notes_on_the_results": {"notes": ["By their coarse meshes of k-points, the list's energies can be several meV off.", "The crystal lies 63 meV per atom above another structure of this formula, a measured one (COD 1544673) in space group P-1.", "Its opposed Mn moments are equal, as in an antiferromagnet, and it counts as ferrimagnetic only because no symmetry relates their sites. Spins are opposed in all of the Mn1–Mn3 pairs at 3.18 Å and in all at 3.20 Å.", "This is the lowest state found from 79 collinear starts. The list's distances and energies, per Mn, are from rougher runs with fewer k-points, on the structure relaxed from parallel spins. With the full k-points, and relaxed only where that promised a gain, this state lies 9.8 meV per Mn below parallel spins. Relaxing this order promised next to no gain, so its structure is the one to which the parallel start relaxed. The list leaves out further states, from −8.2 up."]}}